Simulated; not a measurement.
{"formula": "SiC", "space_group": "P6_3mc", "property": "Raman spectrum", "method": {"name": "harmonic modes at Γ, from force constants, Born charges and Raman tensors by perturbation theory in r²SCAN, with Placzek's formula for a powder's areas at 532 nm and 300 K, off resonance", "program": "The DFT code, with our own scripts for the modes, their symmetries and their areas", "known_error": "In our tests on 40 insulators, half of 110 measured Raman lines were met within 1.4%, and nine in ten within 7%; the line of largest area was the one that is measured strongest in 8 of 10 crystals (whose spectra we took from memory), and no efficiency was set against a measured one."}, "notes": ["Strongest means of largest area. Widths aren't calculated, and a narrow line may stand taller.", "Only a few kinds of bond are examined in naming a mode's motion, so it may also stretch others.", "The remaining notes are on the crystal's structure and ground state.", "The gap in r²SCAN is typically 20 to 30% too narrow, by our tests."], "caution": "Some of these results are doubtful; see the notes after them.", "values": {"lines_allowed_by_symmetry": 46, "strongest_line_cm-1": 789, "strongest_line_percent_of_area": 34, "strongest_line_efficiency_1e-9_per_cm_per_sr": 52, "total_efficiency_1e-9_per_cm_per_sr": 150, "lines": [{"frequency_cm-1": 60, "symmetry": "E2", "area_percent_of_strongest": "<1", "kinetic_energy_and_motion": "Si 70%, C 30%"}, {"frequency_cm-1": 60, "symmetry": "E2", "area_percent_of_strongest": "<1", "kinetic_energy_and_motion": "Si 70%, C 30%"}, {"frequency_cm-1": 115, "symmetry": "E1", "area_percent_of_strongest": "<1", "kinetic_energy_and_motion": "Si 71%, C 29%"}, {"frequency_cm-1": 116, "symmetry": "E1", "area_percent_of_strongest": "<1", "kinetic_energy_and_motion": "Si 71%, C 29%"}, {"frequency_cm-1": 162, "symmetry": "E2", "area_percent_of_strongest": "<1", "kinetic_energy_and_motion": "Si 72%, C 28%"}, {"frequency_cm-1": 166, "symmetry": "E2", "area_percent_of_strongest": 11, "kinetic_energy_and_motion": "Si 72%, C 28%"}, {"frequency_cm-1": 203, "symmetry": "E1", "area_percent_of_strongest": "<1", "kinetic_energy_and_motion": "Si 73%, C 27%"}, {"frequency_cm-1": 205, "symmetry": "E1", "area_percent_of_strongest": "<1", "kinetic_energy_and_motion": "Si 73%, C 27%"}, {"frequency_cm-1": 217, "symmetry": "A1", "area_percent_of_strongest": "<1", "kinetic_energy_and_motion": "Si 71%, C 29%"}, {"frequency_cm-1": 217, "symmetry": "A1", "area_percent_of_strongest": "<1", "kinetic_energy_and_motion": "Si 71%, C 29%"}, {"frequency_cm-1": 231, "symmetry": "E2", "area_percent_of_strongest": "<1", "kinetic_energy_and_motion": "Si 73%, C 27%"}, {"frequency_cm-1": 236, "symmetry": "E2", "area_percent_of_strongest": "<1", "kinetic_energy_and_motion": "Si 74%, C 26%"}, {"frequency_cm-1": 254, "symmetry": "E1", "area_percent_of_strongest": 2, "kinetic_energy_and_motion": "Si 74%, C 26%"}, {"frequency_cm-1": 256, "symmetry": "E1", "area_percent_of_strongest": 4, "kinetic_energy_and_motion": "Si 74%, C 26%"}, {"frequency_cm-1": 267, "symmetry": "E2", "area_percent_of_strongest": "<1", "kinetic_energy_and_motion": "Si 75%, C 25%"}, {"frequency_cm-1": 268, "symmetry": "E2", "area_percent_of_strongest": "<1", "kinetic_energy_and_motion": "Si 75%, C 25%"}, {"frequency_cm-1": 271, "symmetry": "E1", "area_percent_of_strongest": "<1", "kinetic_energy_and_motion": "Si 75%, C 25%"}, {"frequency_cm-1": 408, "symmetry": "A1", "area_percent_of_strongest": "<1", "kinetic_energy_and_motion": "Si 76%, C 24%"}, {"frequency_cm-1": 410, "symmetry": "A1", "area_percent_of_strongest": "<1", "kinetic_energy_and_motion": "Si 76%, C 24%"}, {"frequency_cm-1": 552, "symmetry": "A1", "area_percent_of_strongest": 2, "kinetic_energy_and_motion": "Si 87%"}, {"frequency_cm-1": 555, "symmetry": "A1", "area_percent_of_strongest": "<1", "kinetic_energy_and_motion": "Si 87%"}, {"frequency_cm-1": 616, "symmetry": "A1", "area_percent_of_strongest": "<1", "kinetic_energy_and_motion": "Si 100%"}, {"frequency_cm-1": 769, "symmetry": "E1", "area_percent_of_strongest": "<1", "kinetic_energy_and_motion": "C 75%, Si 25%; stretches Si–C"}, {"frequency_cm-1": 769, "symmetry": "E2", "area_percent_of_strongest": "<1", "kinetic_energy_and_motion": "C 74%, Si 26%; stretches Si–C"}, {"frequency_cm-1": 770, "symmetry": "E2", "area_percent_of_strongest": 22, "kinetic_energy_and_motion": "C 74%, Si 26%; stretches Si–C"}, {"frequency_cm-1": 772, "symmetry": "E1", "area_percent_of_strongest": "<1", "kinetic_energy_and_motion": "C 74%, Si 26%; stretches Si–C"}, {"frequency_cm-1": 773, "symmetry": "E1", "area_percent_of_strongest": "<1", "kinetic_energy_and_motion": "C 74%, Si 26%; stretches Si–C"}, {"frequency_cm-1": 774, "symmetry": "E2", "area_percent_of_strongest": 11, "kinetic_energy_and_motion": "C 73%, Si 27%; stretches Si–C"}, {"frequency_cm-1": 782, "symmetry": "E2", "area_percent_of_strongest": "<1", "kinetic_energy_and_motion": "C 74%, Si 26%; stretches Si–C"}, {"frequency_cm-1": 784, "symmetry": "E1", "area_percent_of_strongest": "<1", "kinetic_energy_and_motion": "C 73%, Si 27%; stretches Si–C"}, {"frequency_cm-1": 785, "symmetry": "E1", "area_percent_of_strongest": "<1", "kinetic_energy_and_motion": "C 73%, Si 27%; stretches Si–C"}, {"frequency_cm-1": 789, "symmetry": "A1", "area_percent_of_strongest": 100, "kinetic_energy_and_motion": "C 70%, Si 30%; stretches Si–C"}, {"frequency_cm-1": 789, "symmetry": "E2", "area_percent_of_strongest": 71, "kinetic_energy_and_motion": "C 72%, Si 28%; stretches Si–C"}, {"frequency_cm-1": 791, "symmetry": "E2", "area_percent_of_strongest": "<1", "kinetic_energy_and_motion": "C 72%, Si 28%; stretches Si–C"}, {"frequency_cm-1": 795, "symmetry": "E1", "area_percent_of_strongest": 1, "kinetic_energy_and_motion": "C 71%, Si 29%; stretches Si–C"}, {"frequency_cm-1": 795, "symmetry": "E1", "area_percent_of_strongest": "<1", "kinetic_energy_and_motion": "C 71%, Si 29%; stretches Si–C"}, {"frequency_cm-1": 799, "symmetry": "E2", "area_percent_of_strongest": 6, "kinetic_energy_and_motion": "C 70%, Si 30%; stretches Si–C"}, {"frequency_cm-1": 799, "symmetry": "E2", "area_percent_of_strongest": "<1", "kinetic_energy_and_motion": "C 70%, Si 30%; stretches Si–C"}, {"frequency_cm-1": 800, "symmetry": "E1", "area_percent_of_strongest": 55, "kinetic_energy_and_motion": "C 70%, Si 30%; stretches Si–C"}, {"frequency_cm-1": 845, "symmetry": "A1", "area_percent_of_strongest": "<1", "kinetic_energy_and_motion": "C 100%; stretches Si–C"}, {"frequency_cm-1": 875, "symmetry": "A1", "area_percent_of_strongest": "<1", "kinetic_energy_and_motion": "C 87%; stretches Si–C"}, {"frequency_cm-1": 877, "symmetry": "A1", "area_percent_of_strongest": 1, "kinetic_energy_and_motion": "C 87%; stretches Si–C"}, {"frequency_cm-1": 925, "symmetry": "A1", "area_percent_of_strongest": "<1", "kinetic_energy_and_motion": "C 76%, Si 24%; stretches Si–C"}, {"frequency_cm-1": 927, "symmetry": "A1", "area_percent_of_strongest": "<1", "kinetic_energy_and_motion": "C 76%, Si 24%; stretches Si–C"}, {"frequency_cm-1": 959, "symmetry": "A1", "area_percent_of_strongest": "<1", "kinetic_energy_and_motion": "C 71%, Si 29%; stretches Si–C"}, {"frequency_cm-1": 962, "symmetry": "A1", "area_percent_of_strongest": "<1", "kinetic_energy_and_motion": "C 71%, Si 29%; stretches Si–C"}], "optical_modes_by_where_symmetry_allows_them": {"Raman": "16E2", "Raman and infrared": "15A1 + 15E1", "neither Raman nor infrared": "16B1"}, "mean_electronic_permittivity": 6.61}, "measured": ["Measured on SiC (phase not stated): electronic permittivity 6.7 (table mostly at 300 K).", "Measured on SiC (phase not stated): electronic permittivity 6.5.", "Measured on SiC (phase not stated): electronic permittivity 6.7 (approximate)."], "structure": {"cell": {"a": 3.078, "c": 40.289}, "sites": [["Si", "2a", 0, 0, 0], ["Si", "2a", 0, 0, 0.125], ["Si", "2a", 0, 0, 0.2501], ["Si", "2b", "1/3", "2/3", 0.0625], ["Si", "2b", "1/3", "2/3", 0.3125], ["Si", "2b", "1/3", "2/3", 0.4376], ["Si", "2b", "1/3", "2/3", 0.6876], ["Si", "2b", "1/3", "2/3", 0.8751], ["C", "2a", 0, 0, 0.0469], ["C", "2a", 0, 0, 0.1719], ["C", "2a", 0, 0, 0.297], ["C", "2b", "1/3", "2/3", 0.1095], ["C", "2b", "1/3", "2/3", 0.3594], ["C", "2b", "1/3", "2/3", 0.4844], ["C", "2b", "1/3", "2/3", 0.7346], ["C", "2b", "1/3", "2/3", 0.9221]], "relaxed_in": "r²SCAN", "starting_structure": "a calculated one from the Materials Project"}, "ground_state": {"method": "r²SCAN", "program": "dft", "energy_above_hull_meV_per_atom": 0, "magnetic_order": "none"}, "notes_on_the_results": {"notes": ["The line at 789 cm⁻¹ is 71% as strong as the strongest, so the calculation's error could make them change places.", "A spectrum might not resolve the strongest and the line at 789.2 cm⁻¹. As one line, they would have an efficiency of 89.1 × 10⁻⁹ per cm and steradian, but only vibrations that symmetry makes equal count as one line here.", "In the vibration at 789 cm⁻¹, with the largest move of an atom taken as 0.1 Å, the first-order changes of length include −0.05 to +0.14 Å for Si–C (1.88 to 1.89 Å long).", "Polar modes are given at their transverse frequencies, with only the Raman area that is scattered within about 15 cm⁻¹ of those. Their longitudinal and oblique waves scatter at other frequencies, up to 978 cm⁻¹, and are left out of the lines, the total and the shares.", "A separate calculation of its harmonic spectrum, by frozen waves, found no imaginary mode at its own wavevectors.", "The remaining notes are on the crystal's structure and ground state.", "One structure of this formula that might lie lower, SiC (a second form in space group R3m, with 98 atoms in its primitive cell), went uncalculated, so the energy above the hull may be too low."]}, "run_times": {"this_property": ["r²SCAN DFPT Γ-point phonons, permittivity and Born charges with their ground state (32 atoms, 64 k-points, further k-points of its own for the field's response): 94 s on 16 vCPUs (AMD EPYC).", "r²SCAN DFPT Raman tensors and χ⁽²⁾ with their ground state (32 atoms, 25 k-points, 169-point k-mesh for the density and further k-points of its own for the field's response): 2.5 min on 16 vCPUs (AMD EPYC).", "Together these used 66 vCPU-minutes."]}}